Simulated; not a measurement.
{"formula": "HgCd2SeS2", "space_group": "Cmc2_1", "property": "Seebeck coefficient against doping and temperature", "of": {"carriers": "electrons"}, "method": {"name": "Boltzmann equation at a constant relaxation time, on HSE06's bands with spin–orbit coupling, as our own script fitted them to its levels and r²SCAN's", "program": "The DFT code and BoltzTraP2 26.3.1", "known_error": "In our tests on 16 doped crystals with gaps under 1 eV in r²SCAN, it missed 66 measured coefficients by 20 μV/K in the median, and nine in ten by under 70."}, "notes": ["BoltzTraP2 interpolated the bands from 124 k-points that symmetry leaves distinct, and misses further points near the edges by about 1 meV.", "Each mass is that of one parabolic band with as many electrons and the same conductivity or Seebeck coefficient.", "The values without an axis are for grains of all orientations side by side.", "While one sign of carrier conducts, the coefficient depends on how the relaxation time changes with energy, and not on its length. The second set of values has scattering in proportion to the density of states, which in doped crystals missed measurements by more, nearly always falling short, and sometimes had the wrong sign.", "The highest power factor is sought among the dopings of 10¹⁷ to 10²¹ per cm³ that give the coefficient the carriers' own sign, and leave the Fermi level within 0.5 eV of the gap.", "Doping only moves the Fermi level in the static crystal's bands, which is crude at 10²¹ per cm³. Phonon drag and polarons are left out, and whether the crystal can be so doped or so heated isn't calculated.", "The remaining notes are on the crystal's structure and ground state.", "Without spin–orbit coupling, a narrow gap in r²SCAN+rVV10 of a compound of Sb, Te, Hg or Tl can be too wide as well as too narrow."], "caution": "Some of these results are doubtful; see the notes after them.", "values": {"net_doping_per_cm3": [1e+18, 1e+19, 1e+20, 1e+21], "seebeck_coefficient_microvolt_per_K": {"300 K": [-228, -79, -22, null], "600 K": [-318, -142, -44, null], "900 K": [-375, -190, -66, null]}, "seebeck_coefficient_with_scattering_by_density_of_states_microvolt_per_K": {"300 K": [-178, -45, -5, null], "600 K": [-262, -93, -12, null], "900 K": [-313, -132, -20, null]}, "seebeck_coefficient_by_axis_microvolt_per_K": {"a": {"300 K": [-228, -79, -22, null], "600 K": [-318, -142, -44, null], "900 K": [-374, -189, -65, null]}, "b": {"300 K": [-228, -79, -22, null], "600 K": [-318, -142, -44, null], "900 K": [-374, -190, -66, null]}, "c": {"300 K": [-229, -80, -22, null], "600 K": [-319, -143, -45, null], "900 K": [-376, -191, -67, null]}}, "conductivity_over_relaxation_time_1e18_per_ohm_m_s": {"300 K": [0.22, 2.0, 13, null], "600 K": [0.2, 1.9, 13, null], "900 K": [0.18, 1.7, 13, null]}, "conductivity_over_relaxation_time_by_axis_1e18_per_ohm_m_s": {"a": {"300 K": [0.22, 1.9, 13, null], "600 K": [0.2, 1.8, 13, null], "900 K": [0.18, 1.7, 13, null]}, "b": {"300 K": [0.21, 1.9, 13, null], "600 K": [0.19, 1.8, 13, null], "900 K": [0.18, 1.7, 12, null]}, "c": {"300 K": [0.22, 2.0, 14, null], "600 K": [0.21, 1.9, 14, null], "900 K": [0.19, 1.8, 14, null]}}, "undoped_seebeck_coefficient_microvolt_per_K": {"900 K": -589}, "undoped_seebeck_coefficient_with_scattering_by_density_of_states_microvolt_per_K": {"900 K": -738}, "undoped_seebeck_coefficient_by_axis_microvolt_per_K": {"a": {"900 K": -586}, "b": {"900 K": -575}, "c": {"900 K": -606}}, "undoped_conductivity_over_relaxation_time_1e18_per_ohm_m_s": {"900 K": 0.0014}, "undoped_conductivity_over_relaxation_time_by_axis_1e18_per_ohm_m_s": {"a": {"900 K": 0.0014}, "b": {"900 K": 0.0013}, "c": {"900 K": 0.0014}}, "undoped_carriers_of_each_sign_per_cm3": {"900 K": 6600000000000000.0}, "fermi_level_above_the_conduction_band_bottom_eV": {"300 K": [0.01, 0.12, 0.48, null], "600 K": [-0.06, 0.1, 0.48, null], "900 K": [-0.14, 0.07, 0.46, null]}, "conductivity_mass_in_electron_masses": {"300 K": [0.13, 0.14, 0.21, null], "600 K": [0.14, 0.15, 0.21, null], "900 K": [0.15, 0.16, 0.22, null]}, "seebeck_mass_in_electron_masses": {"300 K": [0.12, 0.13, 0.16, null], "600 K": [0.13, 0.13, 0.16, null], "900 K": [0.13, 0.14, 0.16, null]}, "highest_power_factor_over_relaxation_time_1e10_W_per_m_K2_s": {"300 K": 1.4, "600 K": 3.8, "900 K": 6.8}, "doping_at_that_power_factor_per_cm3": {"300 K": 4e+18, "600 K": 1e+19, "900 K": 2e+19}, "seebeck_coefficient_at_that_power_factor_microvolt_per_K": {"300 K": -136, "600 K": -135, "900 K": -134}, "gap_of_these_bands_eV": 1.34}, "structure": {"cell": {"a": 12.623, "b": 7.278, "c": 6.87}, "sites": [["Hg", "4a", 0, 0.1774, 0], ["Cd", "8b", 0.1722, 0.3383, 0.4831], ["Se", "4a", 0, 0.1718, 0.6115], ["S", "8b", 0.1696, 0.3363, 0.114]], "relaxed_in": "r²SCAN+rVV10", "starting_structure": "a calculated one from the Alexandria database"}, "ground_state": {"method": "r²SCAN+rVV10", "program": "dft", "energy_above_hull_meV_per_atom": 29, "magnetic_order": "none"}, "notes_on_the_results": {"notes": ["The bands are r²SCAN's, corrected by a fit to HSE06's own levels at 38 k-points. Near the edges the fit misses a point that is left out of it by about 4 meV, on average.", "The bands have a gap of 1.34 eV, against a gap of 0.83 eV in r²SCAN with spin–orbit coupling.", "Within 0.3 eV of their bottom, the conduction bands have minima at Γ (one valley).", "The undoped values hang on the gap, and the coefficient above all on the assumption that electrons and holes have the same relaxation time. At 900 K they hold only for a perfect crystal, since a real one's defects can outnumber so few carriers. At 300 and 600 K the gap is too wide for the sums to give them.", "A null Seebeck coefficient at one doping is where the Fermi level would lie over 0.5 eV beyond the gap, which wasn't calculated."]}, "run_times": {"this_property": ["r²SCAN single point, 2 runs (12 atoms): 14 s (36 k-points) and 27 s (120 k-points) on 4 vCPUs (AMD EPYC).", "r²SCAN single point with band energies (12 atoms, 72 k-points, bands at 84 k-points): 18 s on 16 vCPUs (AMD EPYC).", "r²SCAN single point with band energies (12 atoms, 72 k-points, bands at 4 k-points): 24 s on 4 vCPUs (AMD EPYC).", "r²SCAN+SOC single point with band energies, 6 runs (12 atoms, 72 k-points): from 23 s (bands at 8 k-points) to 50 s (bands at 62 k-points) on 16 vCPUs (AMD EPYC), summing to 3.2 min.", "Gaussian-process model of a hybrid's correction to the bands, 3 runs: 1 to 2 s each on 4 vCPUs (AMD EPYC), summing to 4 s.", "HSE06+SOC single point with band energies, 5 runs (12 atoms, 3×3×3 k-mesh, bands at 6 k-points, light settings): 1.7 to 2.1 min each on 32 vCPUs (AMD EPYC), summing to 9.5 min.", "BoltzTraP2, band interpolation and Boltzmann transport (12 atoms, 14 bands, 124 irreducible k-points): 10 s on 4 vCPUs (AMD EPYC).", "BoltzTraP2, band interpolation and search for valleys (12 atoms, 14 bands, 124 irreducible k-points): 6 s on 4 vCPUs (AMD EPYC).", "Together these used 6.1 vCPU-hours."]}}